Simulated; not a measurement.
{"formula": "KCuF3", "space_group": "P4/mbm", "property": "infrared spectrum", "method": {"name": "r²SCAN, from the harmonic vibrations at Γ and the Born charges, with those charges from Berry phases, and with the electronic permittivity in HSE06", "program": "dft", "known_error": "In our tests of r²SCAN on 200 measured infrared and Raman lines of 41 crystals, half of the frequencies were within 1.6% and nine in ten within 7%, soft ones worst, but no intensity was compared with a measurement; none of those tests was on a magnet."}, "notes": ["In our tests HSE06's electronic permittivity was 5% below the measured one in MnO, and 7 to 25% below PBEsol+U's in four oxides.", "Only a few kinds of bond are examined in naming a mode's motion, so it may also stretch others.", "The lines are at their harmonic, transverse frequencies. Stability away from Γ wasn't calculated. Intensities are areas, averaged over directions and for a mole of the formula as it's written. A relative one has the largest as 100, and is null where symmetry forbids the line. Brackets give the direction of the field that is absorbed. Only the main shares of the kinetic energy are given.", "The remaining notes are on the crystal's structure and ground state.", "r²SCAN can choose the wrong magnetic order, or give one to a crystal that really has none."], "caution": "The crystal's structure or ground state is in some doubt; see the notes after the results.", "structure": {"cell": {"a": 5.827, "c": 3.907}, "sites": [["K", "2a", 0, 0, 0], ["Cu", "2c", 0, 0.5, 0.5], ["F", "2d", 0, 0.5, 0], ["F", "4h", 0.2288, 0.7288, 0.5]], "relaxed_in": "r²SCAN", "starting_structure": "a calculated one from the Materials Project"}, "values": {"infrared_active_lines": 10, "strongest_line_cm-1": 493, "its_intensity_km_per_mol": 329, "total_intensity_km_per_mol": 984, "highest_polar_longitudinal_frequency_cm-1": 565, "lines": [{"frequency_cm-1": 84, "symmetry": "B1g", "relative_intensity": null, "raman_active": true, "kinetic_energy": "F 100%"}, {"frequency_cm-1": 107, "symmetry": "B1u", "relative_intensity": null, "raman_active": false, "kinetic_energy": "Cu 60%, F 40%"}, {"frequency_cm-1": 109, "symmetry": "Eu (⊥ c)", "relative_intensity": 3, "raman_active": false, "kinetic_energy": "K 71%, Cu 23%"}, {"frequency_cm-1": 109, "symmetry": "A1u", "relative_intensity": null, "raman_active": false, "kinetic_energy": "K 100%"}, {"frequency_cm-1": 126, "symmetry": "Eu (⊥ c)", "relative_intensity": 27, "raman_active": false, "kinetic_energy": "K 73%"}, {"frequency_cm-1": 129, "symmetry": "A2u (∥ c)", "relative_intensity": 12, "raman_active": false, "kinetic_energy": "K 75%, Cu 15%"}, {"frequency_cm-1": 157, "symmetry": "Eu (⊥ c)", "relative_intensity": 2, "raman_active": false, "kinetic_energy": "F 82%"}, {"frequency_cm-1": 173, "symmetry": "Eu (⊥ c)", "relative_intensity": 0, "raman_active": false, "kinetic_energy": "F 65%, Cu 18%, K 17%"}, {"frequency_cm-1": 187, "symmetry": "Eg", "relative_intensity": null, "raman_active": true, "kinetic_energy": "F 100%"}, {"frequency_cm-1": 217, "symmetry": "B1u", "relative_intensity": null, "raman_active": false, "kinetic_energy": "F 77%, Cu 23%"}, {"frequency_cm-1": 219, "symmetry": "Eu (⊥ c)", "relative_intensity": 57, "raman_active": false, "kinetic_energy": "F 61%, Cu 36%"}, {"frequency_cm-1": 238, "symmetry": "A2g", "relative_intensity": null, "raman_active": false, "kinetic_energy": "F 100%"}, {"frequency_cm-1": 239, "symmetry": "A2u (∥ c)", "relative_intensity": 32, "raman_active": false, "kinetic_energy": "F 71%, Cu 29%"}, {"frequency_cm-1": 260, "symmetry": "Eu (⊥ c)", "relative_intensity": 0, "raman_active": false, "kinetic_energy": "F 68%, Cu 29%"}, {"frequency_cm-1": 357, "symmetry": "A1g", "relative_intensity": null, "raman_active": true, "kinetic_energy": "F 100%", "motion": "stretches Cu–F"}, {"frequency_cm-1": 443, "symmetry": "B2g", "relative_intensity": null, "raman_active": true, "kinetic_energy": "F 100%", "motion": "stretches Cu–F"}, {"frequency_cm-1": 482, "symmetry": "B1u", "relative_intensity": null, "raman_active": false, "kinetic_energy": "F 84%, Cu 16%", "motion": "stretches Cu–F"}, {"frequency_cm-1": 486, "symmetry": "A2u (∥ c)", "relative_intensity": 65, "raman_active": false, "kinetic_energy": "F 84%, Cu 16%", "motion": "stretches Cu–F"}, {"frequency_cm-1": 493, "symmetry": "Eu (⊥ c)", "relative_intensity": 100, "raman_active": false, "kinetic_energy": "F 69%, Cu 31%", "motion": "stretches Cu–F"}]}, "ground_state": {"method": "r²SCAN", "program": "dft", "energy_above_hull_meV_per_atom": 0, "magnetic_order": "antiferromagnetic"}, "notes_on_the_results": {"notes": ["By symmetry, the optical modes are A1g + B1g + B2g + Eg, seen in Raman spectra alone; 3A2u + 7Eu, seen in infrared spectra alone; and A1u + A2g + 3B1u, seen in neither.", "The Born charges, as means over directions and each element's atoms, are 1.20 for K, 2.11 for Cu and −1.10 for F. A line's dipole needn't follow from the mean Born charges, since their principal values run from 1.61 to 2.44 for Cu and from −1.86 to −0.55 for F.", "The remaining notes are on the crystal's structure and ground state.", "Without a U, the gap in r²SCAN of a compound with moments on an open d shell can be several times too narrow."]}, "run_times": {"this_property": ["r²SCAN finite-difference Γ-point phonons with their ground state (20 atoms, 96 k-points, spin-polarised): 96 s on 16 vCPUs (AMD EPYC).", "r²SCAN single point with Berry-phase polarisation, 10 runs (20 atoms, 245 k-points, spin-polarised): 8 to 46 s each on 16 vCPUs (AMD EPYC), summing to 4.5 min.", "HSE06 single point (20 atoms, 36 k-points, spin-polarised): 33 s on 16 vCPUs (AMD EPYC).", "HSE06 DFPT permittivity and Born charges with their ground state (20 atoms, 36 k-points, further k-points of its own for the field's response, spin-polarised): 2.7 min on 32 vCPUs (AMD EPYC).", "Together these used 3.2 vCPU-hours."]}}